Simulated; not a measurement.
{"formula": "Li8N2Te", "space_group": "I4_1md", "property": "point defect", "of": {"defect": "N vacancy"}, "method": {"name": "DD-RSH-CAM supercell at one k-point, with the atoms held where r²SCAN left them after a search in PBEsol, and corrected for its size", "program": "VASP 6.6.1, with our DFT code for the band gap and the permittivities, and pydefect 0.10.1 for the correction", "known_error": "Seven anion vacancies' levels were 0.2 eV from measured ones on average."}, "notes": ["Charges from +3 to −3 were calculated, in a supercell of 88 atoms whose images lie 10.1 Å apart. There, at one mean-value k-point, away from Γ, VASP relaxed 17 defect structures with PBEsol, and then, with r²SCAN, the best at each charge that the defect held. A relaxation stops, often at its first step in the second functional, once it is predicted to gain under 4 meV more in the first or 8 meV in the second, and that gain is counted. One that runs out of steps may have up to 50 meV left. The size correction (after Kumagai and Oba) uses a static permittivity of 14.9 to 15.2 by axis.", "VASP then ran DD-RSH-CAM on seven of the defect's structures and on the perfect cell, with the atoms held. Those are the states that were stable in r²SCAN or might become so, and the hybrid hasn't tested any other charge. The valence-band top is the perfect cell's highest level, moved by r²SCAN's step from its k-point to the true top, and the gap of 4.0 eV is DD-RSH-CAM's by our DFT code. These values leave out spin–orbit coupling, which narrows the ground state's gap by 0.04 eV. DD-RSH-CAM's share of exact exchange falls from 100% at short range to 18% at long range, which is the inverse of the crystal's electronic permittivity, and is half way between at 0.4 Å.", "The remaining notes are on the crystal's structure and ground state.", "The gap in r²SCAN is typically 20 to 30% too narrow, by our tests."], "caution": "Some of these results are doubtful; see the notes after them.", "values": {"stable_charges": null, "transition_levels": null}, "structure": {"cell": {"a": 7.167, "c": 10.191}, "sites": [["Li", "4a", 0, 0, 0], ["Li", "4a", 0, 0, 0.4178], ["Li", "8b", 0, 0.1542, 0.1845], ["Li", "16c", 0.1861, 0.2456, 0.5476], ["N", "8b", 0, 0.269, 0.3759], ["Te", "4a", 0, 0, 0.7296]], "relaxed_in": "r²SCAN", "starting_structure": "a calculated one from the Materials Project"}, "ground_state": {"method": "r²SCAN", "program": "our DFT code", "energy_above_hull_meV_per_atom": 0, "magnetic_order": "none"}, "notes_on_the_results": {"notes": ["Its levels in DD-RSH-CAM aren't settled, since at a charge of −1 a carrier has a wide orbital, which in so small a cell gains up to 0.3 eV too much by exchange with itself.", "Counting from the valence-band top, the study from r²SCAN's energies, in HSE06's gap of 3.4 eV, has (+3/+2) at 0.14 eV; (+2/+1) at 0.98 eV; (+1/0) at 2.91 eV. That puts (+3/+2) 3.24 eV, (+2/+1) 2.41 eV and (+1/0) 0.48 eV below HSE06's conduction-band bottom.", "These further numbers aren't settled. By DD-RSH-CAM's own states, at +3, +2, +1, 0, −1, −2 and −3, (+3/+2) lies 0.42 eV above the valence-band top, (+2/+1) lies 1.26 eV above the valence-band top, (+1/0) lies 0.66 eV below the conduction-band bottom and (0/−1) lies 0.13 eV below the conduction-band bottom. The energy of so spread an electron depends on the cell. At its one k-point, the perfect crystal's lowest empty level lies 0.40 eV above the conduction-band bottom, and the electron gains up to 0.32 eV by exchange with itself."]}, "run_times": {"this_property": ["Our DFT code, r²SCAN DFPT permittivity and Born charges with their ground state (22 atoms, 75 k-points, further k-points of its own for the field's response): 12 s on 16 vCPUs (AMD EPYC).", "Our DFT code, RPA@r²SCAN dielectric matrix at one q-point with its ground state (22 atoms, 4 k-points, 1,092 empty bands, 150 eV screening cutoff): 31 s on 16 vCPUs (Intel Xeon).", "Our DFT code, DD-RSH-CAM single point (22 atoms, 75 k-points): 44 s on 16 vCPUs (AMD EPYC).", "Our DFT code, DD-RSH-CAM's screened stand-in single point with band energies (22 atoms, 75 k-points, bands at 4 k-points): 86 s on 16 vCPUs (AMD EPYC).", "Our DFT code, r²SCAN single point (22 atoms, 75 k-points): 12 s on 4 vCPUs (AMD EPYC).", "Our DFT code, HSE06 single point with band energies (22 atoms, 75 k-points, bands at 4 k-points): 1.8 min on 16 vCPUs (AMD EPYC).", "Our DFT code, r²SCAN single point with band energies (22 atoms, 75 k-points, bands at 4 k-points): 11 s on 4 vCPUs (AMD EPYC).", "Our DFT code, r²SCAN DFPT Γ-point phonons, permittivity and Born charges with their ground state (22 atoms, 75 k-points, further k-points of its own for the field's response): 39 s on 16 vCPUs (AMD EPYC).", "pydefect, finite-size charge corrections, 26 runs: 2 to 3 s each on 4 vCPUs, summing to 59 s.", "Its runs, timed or not, include those on the perfect crystal, and the semilocal search for the defect's structures."]}}